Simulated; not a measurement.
{"formula": "BaTeSe3", "space_group": "Pnma", "property": "surface energy and band edges", "of": {"face": "(1 0 0)", "termination": "Te, with 3 Se at 1.22 Å beneath it as cut"}, "method": {"name": "r²SCAN+rVV10 on a slab, with HSE06 for the band edges that are marked so", "program": "dft", "known_error": "In our tests on ten faces, ionisation energies were on average 0.4 eV off in HSE06 and 0.8 in r²SCAN, and up to 1.1 and 1.7 too low (MgO), and seven faces' affinities 0.3 and 0.4 eV off on average, and up to 0.9 and 1.2; the surface energy is untested."}, "notes": ["The cut isn't flat, but goes round some atoms.", "The cut breaks 7.3 Ba–Se (3.37 to 3.40 Å) bonds per nm², for the two new faces together.", "The slab is bare and stoichiometric. A learned potential (PET-OMat) chose its cut and starting positions, from which r²SCAN+rVV10 relaxed it, with its middle held. A reconstruction may have been missed.", "The values leave out spin–orbit coupling.", "The remaining notes are on the crystal's structure and ground state.", "The gap in r²SCAN+rVV10 is typically 20 to 30% too narrow, by our tests."], "structure": {"cell": {"a": 7.561, "b": 7.218, "c": 11.449}, "sites": [["Ba", "4c", 0.2459, 0.25, 0.0868], ["Te", "4c", 0.4714, 0.25, 0.7547], ["Se", "4c", 0.1372, 0.25, 0.5533], ["Se", "8d", 0.1304, 0.5168, 0.8441]], "relaxed_in": "r²SCAN+rVV10", "starting_structure": "a calculated one from the Alexandria database", "slab": {"atoms": 60, "thickness_A": 22.7, "surface_cell": {"a": 7.22, "b": 11.45, "gamma": 90.0}}}, "values": {"surface_energy_J_per_m2": 0.37, "ionisation_energy_eV": 4.81, "electron_affinity_eV": 3.35, "ionisation_energy_hse06_eV": 5.08, "electron_affinity_hse06_eV": 3.19, "gap_at_face_eV": 1.46, "tensile_surface_stress_averaged_over_directions_N_per_m": 0.2, "outer_atoms_move_out_from_slab_middle_A": {"Te": -0.08}}, "ground_state": {"method": "r²SCAN+rVV10", "program": "dft", "energy_above_hull_meV_per_atom": 0, "magnetic_order": "none"}, "run_times": {"this_property": ["The learned potential PET-OMat, first guess at the structure, which DFT may not use (20 atoms): 12 s on 4 vCPUs (Intel Xeon).", "The learned potential PET-OMat, screening and relaxations of candidate slabs, 3 runs (at most 128 atoms): from 30 s (1 face) to 8.3 min (15 faces) on 16 vCPUs (AMD EPYC), summing to 11 min.", "r²SCAN+rVV10 relaxation in a fixed cell, 8 runs (cell with vacuum): from 11 s (20 atoms, 9 k-points, 6 steps) to 3.5 min (60 atoms, 6 k-points, 6 steps) on 16 vCPUs, summing to 7.3 min.", "r²SCAN+rVV10 single point, 8 runs (cell with vacuum): from 16 s (40 atoms, 6 k-points) to 40 s (60 atoms, 6 k-points) on 16 vCPUs, summing to 3.1 min.", "r²SCAN+rVV10 single point, 7 runs: from 16 s (20 atoms, 3×3×3 k-mesh) to 27 s (40 atoms, 2 k-points, cell with vacuum) on 4 vCPUs (AMD EPYC), summing to 2.4 min.", "r²SCAN+rVV10 single point with band energies, 4 runs (cell with vacuum): from 33 s (40 atoms, 9 k-points, bands at 16 k-points) to 1.8 min (60 atoms, 6 k-points, bands at 14 k-points) on 16 vCPUs (AMD EPYC), summing to 4.9 min.", "r²SCAN+rVV10 single point with band energies, 2 runs (20 atoms, bands at 1 k-point): 16 s (18 k-points) and 18 s (24 k-points) on 4 vCPUs (AMD EPYC).", "HSE06 single point with band energies (20 atoms, 24 k-points, bands at 4 k-points): 62 s on 32 vCPUs (Intel Xeon).", "HSE06 single point, 4 runs (cell with vacuum): from 28 s (20 atoms, 4 k-points) to 2.1 min (40 atoms, 4 k-points) on 16 vCPUs, summing to 4.5 min.", "Together these used 8.9 vCPU-hours.", "These runs were for 4 cuts of its faces together."]}}